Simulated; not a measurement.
{"formula": "C9H9N", "space_group": "P2_1/c", "property": "orbital make-up of the electronic states", "method": {"name": "r²SCAN+rVV10, with Löwdin's projections of the states", "program": "our DFT code", "known_error": "In our tests on 61 crystals, our DFT code and VASP agreed within 0.05 eV on a centre and 1 point on a share nine times in ten, but another choice of orbitals often changes a share by 10 to 60% of itself, and typically moves a centre by 0.1 eV, or by 0.3 for an early metal's d and 0.7 for a metal's p."}, "notes": ["Our DFT code projects the states on free atoms' orbitals, made orthogonal by Löwdin's method, and our own script averages over energy, so counts and shares are approximate.", "A shell's centre is the mean energy of the middle 80% of its filled states, over all its element's atoms, and its marks are the means around their 10% and 90% points. Its count includes its share of the bonds, so a formally empty shell has one too.", "What a shell has below the lowest energy that is counted, as in the 2s bands of N, O and F, is left out, so its count can be short.", "Energies are from the valence-band top, and states are counted down to −12 eV. A shell may have gaps between its marks, so its centre is a mean and needn't be a level. Weight in a distant band can pull a mark far out, and the centre too.", "The shares of the highest filled and the lowest empty state are means over any states that are degenerate with them. Those within 0.3 eV can differ, since a flatter band nearby can outweigh that state.", "The rest of the states lies in shells that aren't named, such as most elements' outer s, or in no orbital, as between the atoms.", "The remaining notes are on the crystal's structure and ground state.", "In a crystal of molecules, the gap in r²SCAN+rVV10 was typically 35 to 45% narrower than by G₀W₀ in our tests."], "structure": {"cell": {"a": 8.631, "b": 12.68, "c": 7.121, "beta": 115.08}, "sites": [["C", "4e", 0.0114, 0.1447, 0.2035], ["C", "4e", 0.0612, 0.5501, 0.2708], ["C", "4e", 0.0802, 0.7377, 0.3156], ["C", "4e", 0.1727, 0.1451, 0.1951], ["C", "4e", 0.2209, 0.5521, 0.2673], ["C", "4e", 0.2395, 0.7336, 0.31], ["C", "4e", 0.3101, 0.144, 0.1881], ["C", "4e", 0.3044, 0.0458, 0.7374], ["C", "4e", 0.3397, 0.6678, 0.8274], ["H", "4e", -0.0059, 0.0236, 0.7571], ["H", "4e", 0.0289, 0.6878, 0.8378], ["H", "4e", 0.2331, 0.1167, 0.737], ["H", "4e", 0.357, 0.6243, 0.9673], ["H", "4e", 0.3157, 0.0423, 0.5902], ["H", "4e", 0.2725, 0.6157, 0.695], ["H", "4e", 0.4342, 0.143, 0.1855], ["H", "4e", 0.4339, 0.0536, 0.8598], ["H", "4e", 0.4648, 0.6863, 0.8336], ["N", "4e", 0.3086, 0.6424, 0.2885]], "relaxed_in": "r²SCAN+rVV10", "starting_structure": "a measured one from the Crystallography Open Database"}, "values": {"filled_shells": {"C 2p": {"electrons_per_atom": 2.9, "centre_eV": -4.1, "lower_mark_eV": -8.6, "upper_mark_eV": -0.5}, "H 1s": {"electrons_per_atom": 0.7, "centre_eV": -5.12, "lower_mark_eV": -9.8, "upper_mark_eV": -2.8}, "N 2p": {"electrons_per_atom": 3.6, "centre_eV": -2.98, "lower_mark_eV": -8.9, "upper_mark_eV": -0.4}}, "shares_within_0.3_eV_of_the_valence_band_top_percent": {"C 2p": 88, "N 2p": 6, "H 1s": 5, "the rest": 1}, "shares_within_0.3_eV_of_the_conduction_band_bottom_percent": {"C 2p": 75, "N 2p": 18, "H 1s": 2, "the rest": 4}, "shares_of_the_highest_filled_state_percent": {"C 2p": 93, "H 1s": 6, "N 2p": 1, "the rest": 1}, "shares_of_the_lowest_empty_state_percent": {"C 2p": 76, "N 2p": 17, "H 1s": 2, "the rest": 5}}, "ground_state": {"method": "r²SCAN+rVV10", "program": "our DFT code", "energy_above_hull_meV_per_atom": 242, "magnetic_order": "none"}, "notes_on_the_results": {"notes": ["The remaining notes are on the crystal's structure and ground state.", "Its volume ends 6% smaller than in the measured structure from which it began. The calculation leaves out thermal and zero-point expansion."]}, "run_times": {"this_property": ["Our DFT code, r²SCAN+rVV10 single point with density of states (76 atoms, 48 k-points, 315-point k-mesh for the density of states): 4.0 min on 16 vCPUs (Intel Xeon)."]}}